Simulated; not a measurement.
{"material": "amorphous Sc₀.₇Ga₀.₃O₁.₅ on GaN", "family": "amorphous insulators on GaN and silicon carbide", "design": {"channel": "GaN", "host": "Sc", "guest": "Ga", "share": 0.3, "nitrogen": 0}, "what": "one periodic stack of amorphous Sc₀.₇Ga₀.₃O₁.₅ and GaN(0001), with two interfaces", "formula": "Ga134Sc32H18N120O78", "method": "Quenched from the melt with the learned potential PET-MAD, and partly relaxed in r²SCAN with the channel's inner planes held. The barriers use this stack's line-up, HSE06 edges for the channel, and dielectric-dependent PBE0 edges for the vibrating glass. The channel is two mirrored halves, whose backs are capped with hydrogen and face each other across a gap.", "check_against_measurements": {"summary": "Barriers for holes were compared with 18 photoemission values from three groups, mostly of simple oxides on GaN. A change of insulator within one group's values was 0.63 eV off, against 1.03 eV for predicting no change, but among the metal oxides alone it was hardly better than predicting no change. Barriers for electrons failed the same check (1.6 eV off, no better than no change), and oxynitrides, the interface's own dipole and the other properties are unchecked.", "properties": {"barrier for holes": {"bar": "missed, with an error in a change of 0.63 eV, where 0.5 was allowed and predicting no change gives 1.03", "least_change_taken_as_resolved": "0.65 eV"}}, "failed": {"barrier for electrons": "an error in a change of 1.63 eV, against a bar of 0.50 and 1.60 for predicting no change"}}, "known_limit": "Against 12 measured cases on GaN and SiC, ten of this method's conduction edges were within about 0.8 eV, as often high as low. MgO's was about 3 eV too low, and that of an oxide of Al and Ti 1.5 eV too high. So a change in the barrier for electrons between insulators was no better than predicting none.", "caveats": ["By our own rule, a cell is partly crystallised if its cations' strongest Bragg peak is over half a perfect crystal's. Glassy ones have 0.15 to 0.4 of it, and some lie between.", "The hybrid's gaps of these glasses can miss those of real films by about 2 eV either way. Silica's is 9.9 eV against a measured 8.9 (Afanas'ev and Stesmans, 2000), and MgO's barriers on GaN are 2.3 eV for holes and 0.1 for electrons, against a measured 1.2 and 2.8 (Supardan and colleagues, 2019)."], "quench_ps": 13.8, "partly_crystallised": false, "strongest_bragg_peak_of_the_cations": 0.355, "barriers_ev": {"electrons": 1.383, "holes": 1.174}, "r2scan_gap_at_one_k_point_ev": 2.398, "largest_force_left_ev_angstrom": 0.101, "structure_from_learned_potential": {"lattice_angstrom": [[9.567, 5.524, 0.0], [-9.567, 5.524, 0.0], [0.0, 0.0, 46.181]], "sites_fractional": [["Ga", 0.0003, 0.4982, 0.6054], ["Ga", 0.1678, 0.8324, 0.6075], ["Ga", 0.0005, 0.9992, 0.6075], ["Ga", 0.1662, 0.331, 0.606], ["Ga", 0.3341, 0.6651, 0.6084], ["Ga", 0.3332, 0.163, 0.6082], ["Ga", 0.5008, 0.4974, 0.609], ["Ga", 0.6655, 0.8302, 0.6081], ["Ga", 0.4991, 0.9977, 0.6079], ["Ga", 0.6676, 0.3319, 0.6077], ["Ga", 0.8325, 0.6636, 0.6065], ["Ga", 0.8324, 0.1641, 0.6065], ["N", 0.1681, 0.6662, 0.5935], ["N", 0.3335, 0.9981, 0.5937], ["N", 0.1679, 0.1638, 0.5934], ["N", 0.3353, 0.4991, 0.5943], ["N", 0.5005, 0.832, 0.5939], ["N", 0.4995, 0.3303, 0.5943], ["N", 0.6657, 0.6645, 0.5937], ["N", 0.8326, 0.9966, 0.5938], ["N", 0.6653, 0.1644, 0.5937], ["N", 0.8324, 0.4975, 0.593], ["N", 0.0002, 0.8318, 0.5938], ["N", 0.9988, 0.3306, 0.5925], ["Ga", 0.1674, 0.6671, 0.5513], ["Ga", 0.3336, 0.0, 0.5515], ["Ga", 0.1671, 0.166, 0.5513], ["Ga", 0.3342, 0.5004, 0.5518], ["Ga", 0.5001, 0.8333, 0.5517], ["Ga", 0.4998, 0.333, 0.5519], ["Ga", 0.6662, 0.6664, 0.5515], ["Ga", 0.8331, 0.9992, 0.5514], ["Ga", 0.6662, 0.1664, 0.5514], ["Ga", 0.8329, 0.4995, 0.551], ["Ga", 0.0003, 0.8333, 0.5514], ["Ga", 0.9998, 0.3328, 0.5508], ["N", 0.0, 0.5, 0.5375], ["N", 0.1667, 0.8333, 0.5375], ["N", 0.0, 0.0, 0.5375], ["N", 0.1667, 0.3333, 0.5375], ["N", 0.3333, 0.6667, 0.5375], ["N", 0.3333, 0.1667, 0.5375], ["N", 0.5, 0.5, 0.5375], ["N", 0.6667, 0.8333, 0.5375], ["N", 0.5, 0.0, 0.5375], ["N", 0.6667, 0.3333, 0.5375], ["N", 0.8333, 0.6667, 0.5375], ["N", 0.8333, 0.1667, 0.5375], ["Ga", 0.0, 0.5, 0.4951], ["Ga", 0.1667, 0.8333, 0.4951], ["Ga", 0.0, 0.0, 0.4951], ["Ga", 0.1667, 0.3333, 0.4951], ["Ga", 0.3333, 0.6667, 0.4951], ["Ga", 0.3333, 0.1667, 0.4951], ["Ga", 0.5, 0.5, 0.4951], ["Ga", 0.6667, 0.8333, 0.4951], ["Ga", 0.5, 0.0, 0.4951], ["Ga", 0.6667, 0.3333, 0.4951], ["Ga", 0.8333, 0.6667, 0.4951], ["Ga", 0.8333, 0.1667, 0.4951], ["N", 0.1667, 0.6667, 0.4812], ["N", 0.3333, 1.0, 0.4812], ["N", 0.1667, 0.1667, 0.4812], ["N", 0.3333, 0.5, 0.4812], ["N", 0.5, 0.8333, 0.4812], ["N", 0.5, 0.3333, 0.4812], ["N", 0.6667, 0.6667, 0.4812], ["N", 0.8333, 1.0, 0.4812], ["N", 0.6667, 0.1667, 0.4812], ["N", 0.8333, 0.5, 0.4812], ["N", 0.0, 0.8333, 0.4812], ["N", 1.0, 0.3333, 0.4812], ["Ga", 0.1667, 0.6667, 0.4388], ["Ga", 0.3333, 1.0, 0.4388], ["Ga", 0.1667, 0.1667, 0.4388], ["Ga", 0.3333, 0.5, 0.4388], ["Ga", 0.5, 0.8333, 0.4388], ["Ga", 0.5, 0.3333, 0.4388], ["Ga", 0.6667, 0.6667, 0.4388], ["Ga", 0.8333, 1.0, 0.4388], ["Ga", 0.6667, 0.1667, 0.4388], ["Ga", 0.8333, 0.5, 0.4388], ["Ga", 0.0, 0.8333, 0.4388], ["Ga", 1.0, 0.3333, 0.4388], ["N", 0.0, 0.5, 0.425], ["N", 0.1667, 0.8333, 0.425], ["N", 0.0, 0.0, 0.425], ["N", 0.1667, 0.3333, 0.425], ["N", 0.3333, 0.6667, 0.425], ["N", 0.3333, 0.1667, 0.425], ["N", 0.5, 0.5, 0.425], ["N", 0.6667, 0.8333, 0.425], ["N", 0.5, 0.0, 0.425], ["N", 0.6667, 0.3333, 0.425], ["N", 0.8333, 0.6667, 0.425], ["N", 0.8333, 0.1667, 0.425], ["Ga", 0.0, 0.5, 0.3826], ["Ga", 0.1667, 0.8333, 0.3826], ["Ga", 0.0, 0.0, 0.3826], ["Ga", 0.1667, 0.3333, 0.3826], ["Ga", 0.3333, 0.6667, 0.3826], ["Ga", 0.3333, 0.1667, 0.3826], ["Ga", 0.5, 0.5, 0.3826], ["Ga", 0.6667, 0.8333, 0.3826], ["Ga", 0.5, 0.0, 0.3826], ["Ga", 0.6667, 0.3333, 0.3826], ["Ga", 0.8333, 0.6667, 0.3826], ["Ga", 0.8333, 0.1667, 0.3826], ["N", 0.1667, 0.6667, 0.3687], ["N", 0.3333, 1.0, 0.3687], ["N", 0.1667, 0.1667, 0.3687], ["N", 0.3333, 0.5, 0.3687], ["N", 0.5, 0.8333, 0.3687], ["N", 0.5, 0.3333, 0.3687], ["N", 0.6667, 0.6667, 0.3687], ["N", 0.8333, 1.0, 0.3687], ["N", 0.6667, 0.1667, 0.3687], ["N", 0.8333, 0.5, 0.3687], ["N", 0.0, 0.8333, 0.3687], ["N", 1.0, 0.3333, 0.3687], ["H", 0.3333, 1.0, 0.3467], ["H", 0.1667, 0.1667, 0.3467], ["H", 0.3333, 0.5, 0.3467], ["H", 0.5, 0.8333, 0.3467], ["H", 0.6667, 0.6667, 0.3467], ["H", 0.6667, 0.1667, 0.3467], ["H", 0.8333, 0.5, 0.3467], ["H", 0.0, 0.8333, 0.3467], ["H", 1.0, 0.3333, 0.3467], ["Ga", 0.0003, 0.5019, 0.0021], ["Ga", 0.1708, 0.8366, 0.0015], ["Ga", 0.0025, 0.001, 0.0015], ["Ga", 0.167, 0.332, 0.0012], ["Ga", 0.337, 0.6678, 0.0001], ["Ga", 0.3362, 0.1694, 0.0004], ["Ga", 0.5031, 0.5009, 0.9986], ["Ga", 0.6704, 0.8358, 0.9989], ["Ga", 0.5015, 0.0001, 0.9988], ["Ga", 0.6669, 0.3337, 0.9986], ["Ga", 0.8341, 0.6682, 0.0003], ["Ga", 0.8324, 0.1674, 0.0001], ["N", 0.1706, 0.6684, 0.0146], ["N", 0.3374, 0.0029, 0.0138], ["N", 0.1693, 0.1677, 0.0148], ["N", 0.3363, 0.5004, 0.0135], ["N", 0.5036, 0.8345, 0.013], ["N", 0.5022, 0.3354, 0.0138], ["N", 0.6683, 0.6697, 0.0133], ["N", 0.8336, 0.0007, 0.014], ["N", 0.6659, 0.1668, 0.0136], ["N", 0.8322, 0.5004, 0.0138], ["N", 0.0012, 0.8334, 0.0144], ["N", 0.9992, 0.3333, 0.014], ["Ga", 0.1677, 0.6671, 0.0566], ["Ga", 0.3345, 0.0008, 0.0562], ["Ga", 0.1674, 0.1668, 0.0567], ["Ga", 0.3344, 0.5003, 0.056], ["Ga", 0.5009, 0.8339, 0.0558], ["Ga", 0.5007, 0.3339, 0.0559], ["Ga", 0.6667, 0.6671, 0.0558], ["Ga", 0.8329, 0.9998, 0.0562], ["Ga", 0.6663, 0.1668, 0.0558], ["Ga", 0.8324, 0.4996, 0.0562], ["Ga", 1.0, 0.8332, 0.0565], ["Ga", 0.9996, 0.3329, 0.0564], ["N", 0.0, 0.5, 0.0701], ["N", 0.1667, 0.8333, 0.0701], ["N", 0.0, 0.0, 0.0701], ["N", 0.1667, 0.3333, 0.0701], ["N", 0.3333, 0.6667, 0.0701], ["N", 0.3333, 0.1667, 0.0701], ["N", 0.5, 0.5, 0.0701], ["N", 0.6667, 0.8333, 0.0701], ["N", 0.5, 0.0, 0.0701], ["N", 0.6667, 0.3333, 0.0701], ["N", 0.8333, 0.6667, 0.0701], ["N", 0.8333, 0.1667, 0.0701], ["Ga", 0.0, 0.5, 0.1125], ["Ga", 0.1667, 0.8333, 0.1125], ["Ga", 0.0, 0.0, 0.1125], ["Ga", 0.1667, 0.3333, 0.1125], ["Ga", 0.3333, 0.6667, 0.1125], ["Ga", 0.3333, 0.1667, 0.1125], ["Ga", 0.5, 0.5, 0.1125], ["Ga", 0.6667, 0.8333, 0.1125], ["Ga", 0.5, 0.0, 0.1125], ["Ga", 0.6667, 0.3333, 0.1125], ["Ga", 0.8333, 0.6667, 0.1125], ["Ga", 0.8333, 0.1667, 0.1125], ["N", 0.1667, 0.6667, 0.1263], ["N", 0.3333, 1.0, 0.1263], ["N", 0.1667, 0.1667, 0.1263], ["N", 0.3333, 0.5, 0.1263], ["N", 0.5, 0.8333, 0.1263], ["N", 0.5, 0.3333, 0.1263], ["N", 0.6667, 0.6667, 0.1263], ["N", 0.8333, 1.0, 0.1263], ["N", 0.6667, 0.1667, 0.1263], ["N", 0.8333, 0.5, 0.1263], ["N", 0.0, 0.8333, 0.1263], ["N", 1.0, 0.3333, 0.1263], ["Ga", 0.1667, 0.6667, 0.1687], ["Ga", 0.3333, 1.0, 0.1687], ["Ga", 0.1667, 0.1667, 0.1687], ["Ga", 0.3333, 0.5, 0.1687], ["Ga", 0.5, 0.8333, 0.1687], ["Ga", 0.5, 0.3333, 0.1687], ["Ga", 0.6667, 0.6667, 0.1687], ["Ga", 0.8333, 1.0, 0.1687], ["Ga", 0.6667, 0.1667, 0.1687], ["Ga", 0.8333, 0.5, 0.1687], ["Ga", 0.0, 0.8333, 0.1687], ["Ga", 1.0, 0.3333, 0.1687], ["N", 0.0, 0.5, 0.1826], ["N", 0.1667, 0.8333, 0.1826], ["N", 0.0, 0.0, 0.1826], ["N", 0.1667, 0.3333, 0.1826], ["N", 0.3333, 0.6667, 0.1826], ["N", 0.3333, 0.1667, 0.1826], ["N", 0.5, 0.5, 0.1826], ["N", 0.6667, 0.8333, 0.1826], ["N", 0.5, 0.0, 0.1826], ["N", 0.6667, 0.3333, 0.1826], ["N", 0.8333, 0.6667, 0.1826], ["N", 0.8333, 0.1667, 0.1826], ["Ga", 0.0, 0.5, 0.225], ["Ga", 0.1667, 0.8333, 0.225], ["Ga", 0.0, 0.0, 0.225], ["Ga", 0.1667, 0.3333, 0.225], ["Ga", 0.3333, 0.6667, 0.225], ["Ga", 0.3333, 0.1667, 0.225], ["Ga", 0.5, 0.5, 0.225], ["Ga", 0.6667, 0.8333, 0.225], ["Ga", 0.5, 0.0, 0.225], ["Ga", 0.6667, 0.3333, 0.225], ["Ga", 0.8333, 0.6667, 0.225], ["Ga", 0.8333, 0.1667, 0.225], ["N", 0.1667, 0.6667, 0.2388], ["N", 0.3333, 1.0, 0.2388], ["N", 0.1667, 0.1667, 0.2388], ["N", 0.3333, 0.5, 0.2388], ["N", 0.5, 0.8333, 0.2388], ["N", 0.5, 0.3333, 0.2388], ["N", 0.6667, 0.6667, 0.2388], ["N", 0.8333, 1.0, 0.2388], ["N", 0.6667, 0.1667, 0.2388], ["N", 0.8333, 0.5, 0.2388], ["N", 0.0, 0.8333, 0.2388], ["N", 1.0, 0.3333, 0.2388], ["H", 0.3333, 1.0, 0.2609], ["H", 0.1667, 0.1667, 0.2609], ["H", 0.3333, 0.5, 0.2609], ["H", 0.5, 0.8333, 0.2609], ["H", 0.6667, 0.6667, 0.2609], ["H", 0.6667, 0.1667, 0.2609], ["H", 0.8333, 0.5, 0.2609], ["H", 0.0, 0.8333, 0.2609], ["H", 1.0, 0.3333, 0.2609], ["Sc", 0.5211, 0.6133, 0.8068], ["Sc", 0.3259, 0.9996, 0.9334], ["O", 0.6926, 0.4968, 0.6947], ["O", 0.6366, 0.6925, 0.7678], ["Ga", 0.8241, 0.3039, 0.842], ["Ga", 0.5805, 0.9481, 0.7814], ["O", 0.3169, 0.8258, 0.9104], ["O", 0.4929, 0.9856, 0.9583], ["O", 0.0018, 0.999, 0.648], ["O", 0.3357, 0.681, 0.648], ["Sc", 0.5056, 0.3369, 0.9333], ["O", 0.4779, 0.829, 0.75], ["O", 0.1686, 0.8383, 0.9615], ["O", 0.4342, 0.9317, 0.8506], ["O", 0.3249, 0.8352, 0.6925], ["O", 0.8284, 0.3082, 0.9042], ["Sc", 0.6692, 0.1666, 0.6759], ["O", 0.8358, 0.8317, 0.6913], ["O", 0.4958, 0.1635, 0.9152], ["Sc", 0.9959, 0.8258, 0.6718], ["O", 0.6788, 0.3371, 0.6483], ["O", 0.7768, 0.5414, 0.7737], ["O", 0.8338, 0.165, 0.6467], ["O", 0.6674, 0.9989, 0.6923], ["Ga", 0.8494, 0.0163, 0.9449], ["Sc", 0.4958, 0.8358, 0.6733], ["O", 0.1598, 0.4847, 0.6914], ["Sc", 0.3612, 0.7405, 0.834], ["Sc", 0.3574, 0.4983, 0.8897], ["Sc", 0.8237, 0.484, 0.8954], ["Sc", 0.5065, 0.334, 0.6752], ["O", 0.338, 0.3356, 0.9108], ["O", 0.0721, 0.5778, 0.741], ["Sc", 0.2545, 0.7265, 0.7562], ["O", 0.0462, 0.296, 0.7624], ["Ga", 0.0125, 0.6849, 0.9479], ["O", 0.2462, 0.9026, 0.7554], ["Ga", 0.3281, 0.4936, 0.6998], ["O", 0.9829, 0.7257, 0.8102], ["O", 0.8067, 0.7866, 0.899], ["O", 0.6552, 0.1567, 0.85], ["O", 0.1707, 0.8385, 0.648], ["O", 0.9504, 0.7792, 0.7445], ["Sc", 0.6622, 0.1678, 0.9337], ["Sc", 0.8426, 0.7496, 0.7808], ["O", 0.5359, 0.5083, 0.9595], ["O", 0.8512, 0.4808, 0.8525], ["O", 0.2286, 0.6796, 0.7983], ["O", 0.5043, 0.0628, 0.7883], ["Ga", 0.9994, 0.3262, 0.6643], ["O", 0.0032, 0.0238, 0.9623], ["O", 0.2925, 0.0447, 0.8172], ["O", 0.3349, 0.521, 0.7406], ["O", 0.8896, 0.3896, 0.8061], ["O", 0.3302, 0.1579, 0.6489], ["Ga", 0.8378, 0.4931, 0.6692], ["Ga", 0.6049, 0.9929, 0.8696], ["O", 0.6887, 0.6357, 0.8294], ["Sc", 0.6722, 0.6588, 0.6733], ["O", 0.9399, 0.2337, 0.8499], ["O", 0.0167, 0.0308, 0.8525], ["O", 0.8495, 0.6775, 0.9595], ["Ga", 0.3358, 0.9999, 0.6734], ["Sc", 0.1758, 0.1795, 0.9365], ["Sc", 0.0074, 0.377, 0.7252], ["O", 0.9688, 0.1043, 0.9122], ["O", 0.1717, 0.0184, 0.9152], ["Sc", 0.7263, 0.4774, 0.8151], ["O", 0.8353, 0.6574, 0.6468], ["Sc", 0.1657, 0.1741, 0.6722], ["O", 0.1719, 0.6445, 0.8553], ["Ga", 0.167, 0.7538, 0.885], ["Ga", 0.4872, 0.1126, 0.8283], ["O", 0.0003, 0.4935, 0.6455], ["Sc", 0.0041, 0.9417, 0.8901], ["Sc", 0.8739, 0.0374, 0.827], ["O", 0.6615, 0.8252, 0.6485], ["O", 0.5191, 0.6726, 0.9073], ["Sc", 0.167, 0.5005, 0.9438], ["O", 0.5664, 0.3025, 0.8212], ["O", 0.657, 0.317, 0.959], ["O", 0.0158, 0.5256, 0.9618], ["O", 0.8303, 0.3395, 0.7446], ["O", 0.522, 0.4968, 0.6486], ["O", 0.6863, 0.8446, 0.9564], ["O", 0.0025, 0.1849, 0.693], ["Sc", 0.0463, 0.5972, 0.8201], ["O", 0.0096, 0.6425, 0.9094], ["O", 0.3324, 0.173, 0.96], ["Sc", 0.1697, 0.6656, 0.6724], ["O", 0.6323, 0.9908, 0.9083], ["O", 0.2518, 0.1481, 0.7596], ["O", 0.7094, 0.916, 0.854], ["O", 0.3339, 0.3336, 0.6942], ["O", 0.4977, 0.0012, 0.6483], ["O", 0.16, 0.4456, 0.902], ["Sc", 0.0867, 0.9262, 0.8274], ["Sc", 0.876, 0.5593, 0.7363], ["O", 0.0933, 0.8489, 0.8667], ["O", 0.8644, 0.3446, 0.689], ["Sc", 0.2484, 0.3357, 0.766], ["O", 0.5071, 0.666, 0.6991], ["O", 0.4925, 0.1567, 0.6915], ["O", 0.3406, 0.6619, 0.9594], ["O", 0.1658, 0.995, 0.6945], ["O", 0.5232, 0.8, 0.8066], ["O", 0.3598, 0.4355, 0.7973], ["Sc", 0.482, 0.8214, 0.9317], ["Ga", 0.5166, 0.6884, 0.7408], ["O", 0.7682, 0.0831, 0.7904], ["Sc", 0.1219, 0.9601, 0.7369], ["Sc", 0.6828, 0.6626, 0.9338], ["Sc", 0.6582, 0.726, 0.8678], ["O", 0.9842, 0.6472, 0.6909], ["O", 0.8123, 0.1489, 0.9599], ["Sc", 0.9775, 0.2683, 0.892], ["Sc", 0.8332, 0.9993, 0.6745], ["Ga", 0.8692, 0.2655, 0.7763], ["O", 0.1442, 0.3129, 0.6453], ["Ga", 0.3399, 0.0624, 0.7783], ["O", 0.941, 0.9426, 0.7997], ["O", 0.442, 0.6158, 0.8516], ["O", 0.6603, 0.4967, 0.908], ["O", 0.1602, 0.3356, 0.9611]]}, "structure_after_r2scan": {"lattice_angstrom": [[9.567, 5.524, 0.0], [-9.567, 5.524, 0.0], [0.0, 0.0, 46.181]], "sites_fractional": [["Ga", 0.0007, 0.5008, 0.6052], ["Ga", 0.1686, 0.8355, 0.6075], ["Ga", 0.0008, 0.0018, 0.6075], ["Ga", 0.1665, 0.3335, 0.6062], ["Ga", 0.3344, 0.6676, 0.6084], ["Ga", 0.3336, 0.1661, 0.6085], ["Ga", 0.5015, 0.4999, 0.6093], ["Ga", 0.6655, 0.8324, 0.6082], ["Ga", 0.4997, 0.0005, 0.608], ["Ga", 0.6679, 0.3345, 0.6079], ["Ga", 0.8323, 0.666, 0.6065], ["Ga", 0.8329, 0.1667, 0.6065], ["N", 0.1685, 0.6689, 0.5935], ["N", 0.3343, 0.0013, 0.5939], ["N", 0.1682, 0.1665, 0.5936], ["N", 0.3357, 0.5013, 0.5945], ["N", 0.5008, 0.8346, 0.594], ["N", 0.5001, 0.3329, 0.5945], ["N", 0.6658, 0.6668, 0.5939], ["N", 0.8327, 0.9989, 0.594], ["N", 0.666, 0.1672, 0.5938], ["N", 0.8327, 0.5, 0.5931], ["N", 0.0005, 0.8342, 0.5939], ["N", 0.9996, 0.3331, 0.5926], ["Ga", 0.1676, 0.6675, 0.5513], ["Ga", 0.3337, 0.0005, 0.5516], ["Ga", 0.1672, 0.1664, 0.5514], ["Ga", 0.3343, 0.5007, 0.5519], ["Ga", 0.5002, 0.8336, 0.5518], ["Ga", 0.4998, 0.3333, 0.552], ["Ga", 0.6661, 0.6666, 0.5517], ["Ga", 0.8331, 0.9994, 0.5516], ["Ga", 0.6662, 0.1667, 0.5515], ["Ga", 0.8328, 0.4997, 0.5511], ["Ga", 0.0003, 0.8336, 0.5515], ["Ga", 0.9999, 0.333, 0.5508], ["N", 0.0, 0.5, 0.5375], ["N", 0.1667, 0.8333, 0.5375], ["N", 0.0, 0.0, 0.5375], ["N", 0.1667, 0.3333, 0.5375], ["N", 0.3333, 0.6667, 0.5375], ["N", 0.3333, 0.1667, 0.5375], ["N", 0.5, 0.5, 0.5375], ["N", 0.6667, 0.8333, 0.5375], ["N", 0.5, 0.0, 0.5375], ["N", 0.6667, 0.3333, 0.5375], ["N", 0.8333, 0.6667, 0.5375], ["N", 0.8333, 0.1667, 0.5375], ["Ga", 0.0, 0.5, 0.4951], ["Ga", 0.1667, 0.8333, 0.4951], ["Ga", 0.0, 0.0, 0.4951], ["Ga", 0.1667, 0.3333, 0.4951], ["Ga", 0.3333, 0.6667, 0.4951], ["Ga", 0.3333, 0.1667, 0.4951], ["Ga", 0.5, 0.5, 0.4951], ["Ga", 0.6667, 0.8333, 0.4951], ["Ga", 0.5, 0.0, 0.4951], ["Ga", 0.6667, 0.3333, 0.4951], ["Ga", 0.8333, 0.6667, 0.4951], ["Ga", 0.8333, 0.1667, 0.4951], ["N", 0.1667, 0.6667, 0.4812], ["N", 0.3333, 1.0, 0.4812], ["N", 0.1667, 0.1667, 0.4812], ["N", 0.3333, 0.5, 0.4812], ["N", 0.5, 0.8333, 0.4812], ["N", 0.5, 0.3333, 0.4812], ["N", 0.6667, 0.6667, 0.4812], ["N", 0.8333, 1.0, 0.4812], ["N", 0.6667, 0.1667, 0.4812], ["N", 0.8333, 0.5, 0.4812], ["N", 0.0, 0.8333, 0.4812], ["N", 1.0, 0.3333, 0.4812], ["Ga", 0.1667, 0.6667, 0.4388], ["Ga", 0.3333, 1.0, 0.4388], ["Ga", 0.1667, 0.1667, 0.4388], ["Ga", 0.3333, 0.5, 0.4388], ["Ga", 0.5, 0.8333, 0.4388], ["Ga", 0.5, 0.3333, 0.4388], ["Ga", 0.6667, 0.6667, 0.4388], ["Ga", 0.8333, 1.0, 0.4388], ["Ga", 0.6667, 0.1667, 0.4388], ["Ga", 0.8333, 0.5, 0.4388], ["Ga", 0.0, 0.8333, 0.4388], ["Ga", 1.0, 0.3333, 0.4388], ["N", 0.0, 0.5, 0.425], ["N", 0.1667, 0.8333, 0.425], ["N", 0.0, 0.0, 0.425], ["N", 0.1667, 0.3333, 0.425], ["N", 0.3333, 0.6667, 0.425], ["N", 0.3333, 0.1667, 0.425], ["N", 0.5, 0.5, 0.425], ["N", 0.6667, 0.8333, 0.425], ["N", 0.5, 0.0, 0.425], ["N", 0.6667, 0.3333, 0.425], ["N", 0.8333, 0.6667, 0.425], ["N", 0.8333, 0.1667, 0.425], ["Ga", 0.0, 0.5, 0.3826], ["Ga", 0.1667, 0.8333, 0.3826], ["Ga", 0.0, 0.0, 0.3826], ["Ga", 0.1667, 0.3333, 0.3826], ["Ga", 0.3333, 0.6667, 0.3826], ["Ga", 0.3333, 0.1667, 0.3826], ["Ga", 0.5, 0.5, 0.3826], ["Ga", 0.6667, 0.8333, 0.3826], ["Ga", 0.5, 0.0, 0.3826], ["Ga", 0.6667, 0.3333, 0.3826], ["Ga", 0.8333, 0.6667, 0.3826], ["Ga", 0.8333, 0.1667, 0.3826], ["N", 0.1667, 0.6667, 0.3687], ["N", 0.3333, 1.0, 0.3687], ["N", 0.1667, 0.1667, 0.3687], ["N", 0.3333, 0.5, 0.3687], ["N", 0.5, 0.8333, 0.3687], ["N", 0.5, 0.3333, 0.3687], ["N", 0.6667, 0.6667, 0.3687], ["N", 0.8333, 1.0, 0.3687], ["N", 0.6667, 0.1667, 0.3687], ["N", 0.8333, 0.5, 0.3687], ["N", 0.0, 0.8333, 0.3687], ["N", 1.0, 0.3333, 0.3687], ["H", 0.3333, 1.0, 0.3467], ["H", 0.1667, 0.1667, 0.3467], ["H", 0.3333, 0.5, 0.3467], ["H", 0.5, 0.8333, 0.3467], ["H", 0.6667, 0.6667, 0.3467], ["H", 0.6667, 0.1667, 0.3467], ["H", 0.8333, 0.5, 0.3467], ["H", 0.0, 0.8333, 0.3467], ["H", 1.0, 0.3333, 0.3467], ["Ga", 0.998, 0.5002, 0.0021], ["Ga", 0.1677, 0.8343, 0.0014], ["Ga", 0.9995, 0.9992, 0.0015], ["Ga", 0.1643, 0.3306, 0.0009], ["Ga", 0.3338, 0.6654, 0.9999], ["Ga", 0.3332, 0.1674, 0.0003], ["Ga", 0.5005, 0.4987, 0.9986], ["Ga", 0.6674, 0.8333, 0.9987], ["Ga", 0.4986, 0.9979, 0.9986], ["Ga", 0.664, 0.3312, 0.9986], ["Ga", 0.8314, 0.6667, 0.0], ["Ga", 0.8293, 0.1649, 0.0], ["N", 0.1684, 0.6668, 0.0146], ["N", 0.3348, 0.0009, 0.0137], ["N", 0.1668, 0.1664, 0.0145], ["N", 0.3337, 0.4985, 0.0134], ["N", 0.5009, 0.8323, 0.0128], ["N", 0.4996, 0.3334, 0.0137], ["N", 0.6658, 0.6677, 0.0132], ["N", 0.8305, 0.9985, 0.014], ["N", 0.6633, 0.1646, 0.0136], ["N", 0.8298, 0.4989, 0.0136], ["N", 0.9989, 0.832, 0.0144], ["N", 0.9966, 0.3316, 0.0139], ["Ga", 0.1675, 0.667, 0.0565], ["Ga", 0.3342, 0.0006, 0.056], ["Ga", 0.1672, 0.1668, 0.0565], ["Ga", 0.334, 0.5, 0.0558], ["Ga", 0.5006, 0.8336, 0.0556], ["Ga", 0.5003, 0.3337, 0.0558], ["Ga", 0.6664, 0.667, 0.0557], ["Ga", 0.8324, 0.9996, 0.0562], ["Ga", 0.6659, 0.1665, 0.0557], ["Ga", 0.832, 0.4995, 0.056], ["Ga", 0.9996, 0.833, 0.0564], ["Ga", 0.9993, 0.3326, 0.0563], ["N", 0.0, 0.5, 0.0701], ["N", 0.1667, 0.8333, 0.0701], ["N", 0.0, 0.0, 0.0701], ["N", 0.1667, 0.3333, 0.0701], ["N", 0.3333, 0.6667, 0.0701], ["N", 0.3333, 0.1667, 0.0701], ["N", 0.5, 0.5, 0.0701], ["N", 0.6667, 0.8333, 0.0701], ["N", 0.5, 0.0, 0.0701], ["N", 0.6667, 0.3333, 0.0701], ["N", 0.8333, 0.6667, 0.0701], ["N", 0.8333, 0.1667, 0.0701], ["Ga", 0.0, 0.5, 0.1125], ["Ga", 0.1667, 0.8333, 0.1125], ["Ga", 0.0, 0.0, 0.1125], ["Ga", 0.1667, 0.3333, 0.1125], ["Ga", 0.3333, 0.6667, 0.1125], ["Ga", 0.3333, 0.1667, 0.1125], ["Ga", 0.5, 0.5, 0.1125], ["Ga", 0.6667, 0.8333, 0.1125], ["Ga", 0.5, 0.0, 0.1125], ["Ga", 0.6667, 0.3333, 0.1125], ["Ga", 0.8333, 0.6667, 0.1125], ["Ga", 0.8333, 0.1667, 0.1125], ["N", 0.1667, 0.6667, 0.1263], ["N", 0.3333, 1.0, 0.1263], ["N", 0.1667, 0.1667, 0.1263], ["N", 0.3333, 0.5, 0.1263], ["N", 0.5, 0.8333, 0.1263], ["N", 0.5, 0.3333, 0.1263], ["N", 0.6667, 0.6667, 0.1263], ["N", 0.8333, 1.0, 0.1263], ["N", 0.6667, 0.1667, 0.1263], ["N", 0.8333, 0.5, 0.1263], ["N", 0.0, 0.8333, 0.1263], ["N", 1.0, 0.3333, 0.1263], ["Ga", 0.1667, 0.6667, 0.1687], ["Ga", 0.3333, 1.0, 0.1687], ["Ga", 0.1667, 0.1667, 0.1687], ["Ga", 0.3333, 0.5, 0.1687], ["Ga", 0.5, 0.8333, 0.1687], ["Ga", 0.5, 0.3333, 0.1687], ["Ga", 0.6667, 0.6667, 0.1687], ["Ga", 0.8333, 1.0, 0.1687], ["Ga", 0.6667, 0.1667, 0.1687], ["Ga", 0.8333, 0.5, 0.1687], ["Ga", 0.0, 0.8333, 0.1687], ["Ga", 1.0, 0.3333, 0.1687], ["N", 0.0, 0.5, 0.1826], ["N", 0.1667, 0.8333, 0.1826], ["N", 0.0, 0.0, 0.1826], ["N", 0.1667, 0.3333, 0.1826], ["N", 0.3333, 0.6667, 0.1826], ["N", 0.3333, 0.1667, 0.1826], ["N", 0.5, 0.5, 0.1826], ["N", 0.6667, 0.8333, 0.1826], ["N", 0.5, 0.0, 0.1826], ["N", 0.6667, 0.3333, 0.1826], ["N", 0.8333, 0.6667, 0.1826], ["N", 0.8333, 0.1667, 0.1826], ["Ga", 0.0, 0.5, 0.225], ["Ga", 0.1667, 0.8333, 0.225], ["Ga", 0.0, 0.0, 0.225], ["Ga", 0.1667, 0.3333, 0.225], ["Ga", 0.3333, 0.6667, 0.225], ["Ga", 0.3333, 0.1667, 0.225], ["Ga", 0.5, 0.5, 0.225], ["Ga", 0.6667, 0.8333, 0.225], ["Ga", 0.5, 0.0, 0.225], ["Ga", 0.6667, 0.3333, 0.225], ["Ga", 0.8333, 0.6667, 0.225], ["Ga", 0.8333, 0.1667, 0.225], ["N", 0.1667, 0.6667, 0.2388], ["N", 0.3333, 1.0, 0.2388], ["N", 0.1667, 0.1667, 0.2388], ["N", 0.3333, 0.5, 0.2388], ["N", 0.5, 0.8333, 0.2388], ["N", 0.5, 0.3333, 0.2388], ["N", 0.6667, 0.6667, 0.2388], ["N", 0.8333, 1.0, 0.2388], ["N", 0.6667, 0.1667, 0.2388], ["N", 0.8333, 0.5, 0.2388], ["N", 0.0, 0.8333, 0.2388], ["N", 1.0, 0.3333, 0.2388], ["H", 0.3333, 1.0, 0.2609], ["H", 0.1667, 0.1667, 0.2609], ["H", 0.3333, 0.5, 0.2609], ["H", 0.5, 0.8333, 0.2609], ["H", 0.6667, 0.6667, 0.2609], ["H", 0.6667, 0.1667, 0.2609], ["H", 0.8333, 0.5, 0.2609], ["H", 0.0, 0.8333, 0.2609], ["H", 1.0, 0.3333, 0.2609], ["Sc", 0.5009, 0.601, 0.8064], ["Sc", 0.3161, 0.9921, 0.9331], ["O", 0.6943, 0.5005, 0.6953], ["O", 0.617, 0.6805, 0.7677], ["Ga", 0.8054, 0.2905, 0.8411], ["Ga", 0.5624, 0.939, 0.7815], ["O", 0.3064, 0.8162, 0.9103], ["O", 0.4853, 0.979, 0.9582], ["O", 0.0018, 0.003, 0.6479], ["O", 0.3348, 0.684, 0.6479], ["Sc", 0.4975, 0.3295, 0.9334], ["O", 0.4622, 0.823, 0.7499], ["O", 0.1619, 0.8335, 0.9615], ["O", 0.4158, 0.9199, 0.8508], ["O", 0.3239, 0.8376, 0.6924], ["O", 0.8206, 0.3016, 0.9046], ["Sc", 0.668, 0.1695, 0.6757], ["O", 0.837, 0.8362, 0.6912], ["O", 0.487, 0.1557, 0.9152], ["Sc", 0.9953, 0.8288, 0.6711], ["O", 0.6779, 0.3411, 0.6484], ["O", 0.7566, 0.5281, 0.7732], ["O", 0.8344, 0.169, 0.6467], ["O", 0.6668, 0.0021, 0.6921], ["Ga", 0.8417, 0.0103, 0.9447], ["Sc", 0.4948, 0.839, 0.6732], ["O", 0.1545, 0.4862, 0.6913], ["Sc", 0.344, 0.7294, 0.8337], ["Sc", 0.3464, 0.4866, 0.8891], ["Sc", 0.8152, 0.4768, 0.8952], ["Sc", 0.5054, 0.3373, 0.6756], ["O", 0.33, 0.327, 0.9109], ["O", 0.0549, 0.5706, 0.7411], ["Sc", 0.238, 0.7155, 0.7562], ["O", 0.0308, 0.2877, 0.762], ["Ga", 0.006, 0.6803, 0.9477], ["O", 0.2261, 0.8902, 0.7561], ["Ga", 0.322, 0.4941, 0.6994], ["O", 0.961, 0.7091, 0.8108], ["O", 0.7931, 0.7744, 0.8978], ["O", 0.6369, 0.1463, 0.8501], ["O", 0.1721, 0.8441, 0.6479], ["O", 0.9314, 0.767, 0.7448], ["Sc", 0.6541, 0.1604, 0.9336], ["Sc", 0.8221, 0.7358, 0.781], ["O", 0.5286, 0.5024, 0.9595], ["O", 0.834, 0.4668, 0.8523], ["O", 0.2115, 0.6695, 0.7983], ["O", 0.4853, 0.0521, 0.7887], ["Ga", 0.9998, 0.331, 0.6643], ["O", 0.9958, 0.0195, 0.9624], ["O", 0.2731, 0.033, 0.8173], ["O", 0.3197, 0.5178, 0.7404], ["O", 0.8705, 0.3767, 0.8054], ["O", 0.3296, 0.163, 0.6492], ["Ga", 0.8386, 0.4981, 0.6688], ["Ga", 0.588, 0.9828, 0.8694], ["O", 0.6729, 0.6271, 0.828], ["Sc", 0.6715, 0.6629, 0.6736], ["O", 0.9223, 0.2225, 0.8495], ["O", 0.9958, 0.0155, 0.8524], ["O", 0.8432, 0.6736, 0.9594], ["Ga", 0.3332, 0.0019, 0.6739], ["Sc", 0.1674, 0.1733, 0.9364], ["Sc", 0.9969, 0.3747, 0.725], ["O", 0.9583, 0.0963, 0.912], ["O", 0.1617, 0.0111, 0.9152], ["Sc", 0.7095, 0.4663, 0.8148], ["O", 0.8328, 0.6599, 0.6468], ["Sc", 0.1652, 0.177, 0.6724], ["O", 0.1553, 0.633, 0.8552], ["Ga", 0.1575, 0.7469, 0.8845], ["Ga", 0.468, 0.1025, 0.8287], ["O", 0.9997, 0.4973, 0.6453], ["Sc", 0.9916, 0.9309, 0.8901], ["Sc", 0.8566, 0.0263, 0.8266], ["O", 0.6614, 0.8276, 0.6487], ["O", 0.5067, 0.6621, 0.907], ["Sc", 0.1606, 0.4961, 0.9431], ["O", 0.5474, 0.2921, 0.8216], ["O", 0.6475, 0.308, 0.9594], ["O", 0.012, 0.5228, 0.962], ["O", 0.8154, 0.3295, 0.7439], ["O", 0.5228, 0.5, 0.6489], ["O", 0.6795, 0.8382, 0.9563], ["O", 0.0019, 0.1886, 0.693], ["Sc", 0.0291, 0.5831, 0.8198], ["O", 0.0009, 0.6364, 0.9093], ["O", 0.324, 0.1663, 0.96], ["Sc", 0.1683, 0.6688, 0.6721], ["O", 0.6218, 0.9828, 0.908], ["O", 0.2318, 0.1362, 0.7597], ["O", 0.6912, 0.9057, 0.8534], ["O", 0.3328, 0.3366, 0.6947], ["O", 0.4986, 0.0043, 0.6483], ["O", 0.1505, 0.4346, 0.9017], ["Sc", 0.0667, 0.9123, 0.8271], ["Sc", 0.8567, 0.5497, 0.7357], ["O", 0.0824, 0.8409, 0.8665], ["O", 0.8635, 0.3493, 0.6888], ["Sc", 0.2318, 0.3262, 0.7652], ["O", 0.5011, 0.6654, 0.6993], ["O", 0.4908, 0.1589, 0.6914], ["O", 0.3339, 0.6559, 0.9594], ["O", 0.1622, 0.9946, 0.6949], ["O", 0.5049, 0.7892, 0.8062], ["O", 0.3357, 0.4244, 0.7972], ["Sc", 0.4732, 0.8136, 0.9315], ["Ga", 0.5017, 0.6838, 0.7407], ["O", 0.7508, 0.0729, 0.7902], ["Sc", 0.1037, 0.948, 0.7369], ["Sc", 0.6742, 0.6556, 0.9333], ["Sc", 0.6433, 0.7165, 0.8668], ["O", 0.985, 0.6525, 0.6902], ["O", 0.8028, 0.1408, 0.9601], ["Sc", 0.9659, 0.2594, 0.8913], ["Sc", 0.8332, 0.0036, 0.6745], ["Ga", 0.8518, 0.2542, 0.7754], ["O", 0.1448, 0.3167, 0.6455], ["Ga", 0.3211, 0.0513, 0.7784], ["O", 0.9226, 0.9299, 0.7995], ["O", 0.4277, 0.6056, 0.8511], ["O", 0.6524, 0.4879, 0.9085], ["O", 0.1537, 0.332, 0.9608]]}, "definitions": "The barrier for holes is the channel's valence edge less the insulator's, and that for electrons is the insulator's conduction edge less the channel's. By our own rule, the glass's valence edge passes over one filled level for every 20 anions, which in oxides usually puts it 0.2 to 0.7 eV under the highest, and with nitrogen can put it further. Its conduction edge passes over up to as many empty levels that are spread over fewer than ten atoms.", "run_times": ["r²SCAN and HSE06 on the channel's crystal (4 atoms): 11 s on 16 vCPUs (Intel Xeon).", "melt, quench and vibrations of the glass with PET-MAD, 6 runs (110 atoms): 2,546 to 2,725 s each on 4 vCPUs (Intel Xeon).", "r²SCAN relaxation of the glass in the DFT code, 6 runs (110 atoms): 106 to 721 s each on 16 vCPUs (AMD EPYC, Intel Xeon).", "levels of the glass in the DFT code, once with HSE06 and twice with dielectric-dependent PBE0, 6 runs (110 atoms): 258 to 551 s each on 16 vCPUs (AMD EPYC, Intel Xeon).", "melt and quench of the insulator on the channel with PET-MAD, 10 runs (292 atoms): 1,356 to 5,800 s each on 16 vCPUs (AMD EPYC).", "r²SCAN relaxation of the stack in the DFT code, 10 runs (382 atoms): 330 to 889 s each on 16 vCPUs (AMD EPYC, Intel Xeon)."]}